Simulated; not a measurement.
{"formula": "SrCdBiF", "space_group": "P4/nmm", "property": "effective masses", "method": {"name": "r²SCAN+rVV10 without spin–orbit coupling or phonons, as the bare bands' conductivity masses, averaged over each edge's carriers at 300 K", "program": "The DFT code and BoltzTraP2 26.3.1", "known_error": "In our tests on two lead chalcogenides, of whose gaps spin–orbit coupling takes much, masses without it were about four times the measured ones or more."}, "notes": ["A carrier's mass is the harmonic mean over directions.", "The distance to the next band is the least at one k-point, among the states within 0.1 eV of the edge.", "Spin–orbit coupling splits a degenerate valence top, and can make the holes' density-of-states mass lighter.", "The remaining notes are on the crystal's structure and ground state.", "The ground state's two gaps alone don't show whether spin–orbit coupling has inverted the bands.", "Without spin–orbit coupling, the gap in r²SCAN+rVV10 of a compound of Pb, Bi or Po can be far wider than the real one, as it is in PbTe and Bi₂Te₃.", "With spin–orbit coupling a gap in r²SCAN+rVV10 is usually too narrow, unless the bands are inverted, so it needn't be nearer the real one than the gap without."], "caution": "Some of these results are doubtful; see the notes after them.", "values": {"electron_mass_mₑ": 0.15, "electron_masses_by_direction_mₑ": {"in the ab plane": 0.12, "along c": 0.34}, "electron_density_of_states_mass_mₑ": 0.16, "effective_density_of_conduction_states_at_300_K_per_cm3": 1.6e+18, "conduction_bottom_at": "Γ", "distance_to_the_next_conduction_band_eV": 0.04, "hole_mass_mₑ": 0.39, "hole_masses_by_direction_mₑ": {"in the ab plane": 0.26, "along c": 17}, "hole_density_of_states_mass_mₑ": 3.6, "effective_density_of_valence_states_at_300_K_per_cm3": 1.7e+20, "valence_top_at": "Z", "distance_to_the_next_valence_band_eV": 0.0}, "structure": {"origin_choice": 2, "cell": {"a": 4.501, "c": 9.521}, "sites": [["Sr", "2c", 0.25, 0.25, 0.3746], ["Cd", "2a", 0.75, 0.25, 0], ["Bi", "2c", 0.25, 0.25, 0.7956], ["F", "2b", 0.75, 0.25, 0.5]], "relaxed_in": "r²SCAN+rVV10", "starting_structure": "a calculated one from the Alexandria database"}, "ground_state": {"method": "r²SCAN+rVV10", "program": "dft", "energy_above_hull_meV_per_atom": 12, "magnetic_order": "none"}, "notes_on_the_results": {"notes": ["Spin–orbit coupling, which is left out, takes much of HSE06's gap, so the real masses may be far from these, and even several times lighter.", "Two bands meet at the valence top, to within 5 meV.", "Spin–orbit coupling may invert these bands, which would make these masses false."]}, "run_times": {"this_property": ["r²SCAN+rVV10 single point with band energies, 2 runs (8 atoms, 128 k-points): 13 s (bands at 1 k-point) and 22 s (bands at 40 k-points) on 4 vCPUs (Intel Xeon).", "r²SCAN+rVV10 single point with band energies, 5 runs (8 atoms, 128 k-points): from 5 s (bands at 320 k-points) to 15 s (bands at 249 k-points) on 16 vCPUs, summing to 57 s.", "BoltzTraP2, band interpolation and Boltzmann transport (8 atoms, 4 bands, 636 irreducible k-points): 14 s on 4 vCPUs (AMD EPYC).", "Together these used 18 vCPU-minutes."]}}